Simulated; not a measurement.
{"formula": "Sc3SeI4Cl3", "space_group": "P3m1", "property": "electric field gradients and quadrupole couplings", "method": {"name": "r²SCAN+rVV10", "program": "dft", "known_error": "In our tests on 74 crystals, 83 quadrupole couplings of various elements lay typically 10% from the measured ones, and within 25% four times in five, though small ones can be far off."}, "notes": ["The gradients are for atoms at rest. Vzz is the tensor's principal value of largest size. A coupling is the size of eQVzz/h, for the isotope's tabulated quadrupole moment Q (Stone, IAEA, INDC(NDS)-0833, 2021). A site's number counts its element's sites in the structure's order.", "Spin–orbit coupling is left out, which can move the gradients at and beside I. In our tests it moved some heavy elements' by next to nothing, and Bi's in Bi₂Se₃ by over half.", "The remaining notes are on the crystal's structure and ground state.", "The gap of a halide in r²SCAN+rVV10 is typically 25 to 35% too narrow, by our tests.", "With spin–orbit coupling a gap in r²SCAN+rVV10 is usually too narrow, so it needn't be nearer the real one than the gap without."], "structure": {"cell": {"a": 7.921, "c": 6.487}, "sites": [["Sc", "3d", 0.1527, 0.8473, 0], ["Se", "1a", 0, 0, 0.2404], ["I", "1b", "1/3", "2/3", 0.7366], ["I", "3d", 0.5026, 0.4974, 0.2444], ["Cl", "3d", 0.8504, 0.1496, 0.7821]], "relaxed_in": "r²SCAN+rVV10", "starting_structure": "a calculated one from the Open Quantum Materials Database"}, "values": {"sites": {"Sc": {"Vzz_1e21_V_per_m2": 0.47, "asymmetry": 0.52, "isotope": "45Sc", "quadrupole_coupling_size_MHz": 2.52, "highest_NQR_line_MHz": 0.525}, "Se": {"Vzz_1e21_V_per_m2": -0.88, "asymmetry": 0.0}, "I1": {"Vzz_1e21_V_per_m2": -5.82, "asymmetry": 0.0, "isotope": "127I", "quadrupole_coupling_size_MHz": 96.8, "highest_NQR_line_MHz": 29.0}, "I2": {"Vzz_1e21_V_per_m2": -23.3, "asymmetry": 0.33, "isotope": "127I", "quadrupole_coupling_size_MHz": 388, "highest_NQR_line_MHz": 114}, "Cl": {"Vzz_1e21_V_per_m2": -6.84, "asymmetry": 0.37, "Vzz_axis": "at 89° to its shortest bond (to Sc)", "isotope": "35Cl", "quadrupole_coupling_size_MHz": 13.5, "highest_NQR_line_MHz": 6.9}}}, "ground_state": {"method": "r²SCAN+rVV10", "program": "dft", "energy_above_hull_meV_per_atom": 43, "magnetic_order": "none"}, "notes_on_the_results": {"notes": ["By Löwdin's projections, Cl's p orbital along the axis of Vzz holds 1.89 electrons, and the two across it 1.79 each on average. These counts move charge from anions to cations, so they compare only between sites with like neighbours, and to about 0.03 electron. In our tests an imbalance of under 0.2 electron followed the gradient poorly."]}, "run_times": {"this_property": ["r²SCAN+rVV10 single point with electric field gradients (11 atoms, 150 k-points): 59 s on 4 vCPUs (Intel Xeon).", "r²SCAN+rVV10 single point (11 atoms, 150 k-points): 74 s on 4 vCPUs (Intel Xeon).", "Together these used 8.9 vCPU-minutes."]}}